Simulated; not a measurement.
{"material": "amorphous Zr₀.₆Al₀.₄O₁.₈ on GaN", "family": "amorphous insulators on GaN and silicon carbide", "design": {"channel": "GaN", "host": "Zr", "guest": "Al", "share": 0.4, "nitrogen": 0}, "what": "one cell of amorphous Zr₀.₆Al₀.₄O₁.₈", "formula": "Al16Zr24O72", "method": "Quenched from the melt with the learned potential PET-MAD, which also gave the vibrations, and relaxed with its cell in r²SCAN (our DFT code). The gap with vibrations is from one snapshot, so its difference from the gap at rest is noisy. A gap is at Γ. It passes over one filled level for every 20 anions, and up to as many empty ones that are spread over fewer than ten atoms. The optical permittivity is from r²SCAN in VASP.", "check_against_measurements": {"summary": "Barriers for holes were compared with 18 photoemission values from three groups, mostly of simple oxides on GaN. A change of insulator within one group's values was 0.63 eV off, against 1.03 eV for predicting no change, but among the metal oxides alone it was hardly better than predicting no change. Barriers for electrons failed the same check (1.6 eV off, no better than no change), and oxynitrides, the interface's own dipole and the other properties are unchecked.", "properties": {"barrier for holes": {"bar": "missed, with an error in a change of 0.63 eV, where 0.5 was allowed and predicting no change gives 1.03", "least_change_taken_as_resolved": "0.65 eV"}}, "failed": {"barrier for electrons": "an error in a change of 1.63 eV, against a bar of 0.50 and 1.60 for predicting no change"}}, "known_limit": "Against 12 measured cases on GaN and SiC, ten of this method's conduction edges were within about 0.8 eV, as often high as low. MgO's was about 3 eV too low, and that of an oxide of Al and Ti 1.5 eV too high. So a change in the barrier for electrons between insulators was no better than predicting none.", "caveats": ["By our own rule, a cell is partly crystallised if its cations' strongest Bragg peak is over half a perfect crystal's. Glassy ones have 0.15 to 0.4 of it, and some lie between.", "The hybrid's gaps of these glasses can miss those of real films by about 2 eV either way. Silica's is 9.9 eV against a measured 8.9 (Afanas'ev and Stesmans, 2000), and MgO's barriers on GaN are 2.3 eV for holes and 0.1 for electrons, against a measured 1.2 and 2.8 (Supardan and colleagues, 2019)."], "quench_ps": 13.8, "partly_crystallised": false, "density_g_cm3": 4.585, "optical_permittivity_zz": 3.843, "gap_ev": {"r2scan": 4.338, "hse06": 5.451, "dielectric_dependent_pbe0": 6.32, "dielectric_dependent_pbe0_with_vibrations": 5.887}, "cations": {"Al": {"anions_around": 4.438, "median_bond_angstrom": 1.79}, "Zr": {"anions_around": 6.667, "median_bond_angstrom": 2.149}}, "largest_force_left_ev_angstrom": 0.059, "structure_from_learned_potential": {"lattice_angstrom": [[11.11, 0.0, 0.0], [0.0, 11.11, 0.0], [0.0, 0.0, 11.11]], "sites_fractional": [["O", 0.1348, 0.3878, 0.5435], ["O", 0.4427, 0.7026, 0.291], ["O", 0.8374, 0.6494, 0.1588], ["Zr", 0.6619, 0.5795, 0.7997], ["O", 0.5068, 0.912, 0.9046], ["Zr", 0.2662, 0.2719, 0.4739], ["Zr", 0.9201, 0.7031, 0.7345], ["O", 0.2084, 0.9297, 0.013], ["Zr", 0.6212, 0.8832, 0.744], ["O", 0.3019, 0.8846, 0.2189], ["O", 0.3786, 0.0937, 0.1231], ["O", 0.1558, 0.1207, 0.174], ["O", 0.4726, 0.3026, 0.1154], ["O", 0.704, 0.8087, 0.3242], ["O", 0.9196, 0.2103, 0.2331], ["Zr", 0.4799, 0.3689, 0.2939], ["Al", 0.7593, 0.515, 0.196], ["Zr", 0.5504, 0.0953, 0.4563], ["O", 0.2047, 0.0107, 0.3794], ["Zr", 0.1592, 0.537, 0.1413], ["O", 0.5151, 0.5096, 0.6888], ["Al", 0.7514, 0.7466, 0.4624], ["Al", 0.0943, 0.0279, 0.0584], ["Zr", 0.5474, 0.8442, 0.2524], ["O", 0.0656, 0.5308, 0.3158], ["O", 0.561, 0.1858, 0.3035], ["O", 0.4638, 0.958, 0.3779], ["O", 0.249, 0.3586, 0.7565], ["Al", 0.9322, 0.6538, 0.0249], ["O", 0.6035, 0.0964, 0.7074], ["O", 0.0253, 0.942, 0.1796], ["O", 0.8155, 0.4091, 0.0934], ["Al", 0.2005, 0.8074, 0.1161], ["O", 0.1288, 0.3589, 0.1819], ["O", 0.7306, 0.0952, 0.5079], ["O", 0.3776, 0.6959, 0.524], ["Zr", 0.1369, 0.9678, 0.6707], ["O", 0.743, 0.7438, 0.7653], ["Al", 0.6328, 0.8972, 0.0157], ["O", 0.7642, 0.8641, 0.5696], ["O", 0.003, 0.3541, 0.7475], ["Al", 0.0406, 0.6474, 0.4247], ["O", 0.9448, 0.7749, 0.9162], ["O", 0.82, 0.4598, 0.3336], ["O", 0.3689, 0.4227, 0.4507], ["Zr", 0.7546, 0.4449, 0.5171], ["Zr", 0.3676, 0.0229, 0.9365], ["Al", 0.836, 0.2533, 0.1045], ["Al", 0.22, 0.2066, 0.7928], ["O", 0.862, 0.155, 0.7222], ["O", 0.5136, 0.1451, 0.9578], ["O", 0.0011, 0.8596, 0.6923], ["Zr", 0.9844, 0.364, 0.3233], ["O", 0.1478, 0.7453, 0.3656], ["Zr", 0.2736, 0.276, 0.1054], ["Zr", 0.3723, 0.4703, 0.8363], ["O", 0.5209, 0.5139, 0.9491], ["O", 0.9665, 0.0267, 0.9597], ["O", 0.2608, 0.8994, 0.7915], ["O", 0.9031, 0.3314, 0.4966], ["O", 0.6806, 0.3156, 0.6093], ["O", 0.3502, 0.1144, 0.776], ["O", 0.2419, 0.8711, 0.5669], ["O", 0.485, 0.9036, 0.6293], ["Zr", 0.5881, 0.3169, 0.9599], ["Al", 0.8463, 0.9846, 0.5072], ["O", 0.8082, 0.5898, 0.9247], ["O", 0.6585, 0.6278, 0.5039], ["O", 0.7923, 0.8756, 0.0934], ["O", 0.4364, 0.1973, 0.5528], ["O", 0.2755, 0.4328, 0.9933], ["Zr", 0.4866, 0.5518, 0.5201], ["O", 0.5921, 0.4267, 0.4232], ["Al", 0.9456, 0.1461, 0.8553], ["O", 0.5849, 0.9855, 0.1402], ["Zr", 0.1266, 0.4966, 0.6892], ["O", 0.897, 0.7124, 0.4038], ["O", 0.0591, 0.721, 0.1293], ["Zr", 0.3632, 0.7837, 0.6932], ["O", 0.7206, 0.3884, 0.8563], ["O", 0.2221, 0.1785, 0.9554], ["O", 0.5231, 0.7217, 0.7731], ["O", 0.5648, 0.7589, 0.0849], ["Zr", 0.0175, 0.2345, 0.6023], ["O", 0.2847, 0.6732, 0.0829], ["O", 0.6889, 0.2057, 0.0823], ["Al", 0.7269, 0.1759, 0.6507], ["O", 0.2777, 0.5999, 0.7447], ["Zr", 0.8929, 0.8149, 0.2337], ["O", 0.0812, 0.1246, 0.7776], ["O", 0.3256, 0.2269, 0.304], ["O", 0.8015, 0.5411, 0.6753], ["O", 0.0152, 0.5714, 0.8109], ["O", 0.0402, 0.6228, 0.582], ["Zr", 0.036, 0.0668, 0.3263], ["Al", 0.5419, 0.1408, 0.13], ["Zr", 0.4586, 0.606, 0.1224], ["Al", 0.2892, 0.0506, 0.248], ["O", 0.5974, 0.5045, 0.1965], ["Al", 0.4742, 0.1882, 0.7138], ["O", 0.0894, 0.229, 0.402], ["O", 0.1971, 0.1654, 0.6088], ["O", 0.3499, 0.4784, 0.2115], ["O", 0.9187, 0.2536, 0.9651], ["O", 0.8873, 0.9576, 0.3572], ["Zr", 0.9002, 0.431, 0.8961], ["Al", 0.8674, 0.9039, 0.9567], ["O", 0.4791, 0.3167, 0.809], ["O", 0.989, 0.0547, 0.5347], ["Zr", 0.2974, 0.8222, 0.4002], ["O", 0.7304, 0.9452, 0.8907], ["O", 0.0182, 0.5162, 0.0273]]}, "structure_after_r2scan": {"lattice_angstrom": [[10.972, -0.151, -0.131], [-0.151, 11.156, 0.371], [-0.131, 0.371, 11.179]], "sites_fractional": [["O", 0.1462, 0.3776, 0.5398], ["O", 0.492, 0.6503, 0.3063], ["O", 0.8504, 0.6517, 0.1469], ["Zr", 0.6449, 0.5905, 0.7965], ["O", 0.507, 0.9102, 0.9382], ["Zr", 0.2729, 0.27, 0.4725], ["Zr", 0.9042, 0.7502, 0.7434], ["O", 0.2202, 0.9306, 0.0212], ["Zr", 0.5945, 0.8957, 0.7783], ["O", 0.3097, 0.8211, 0.2345], ["O", 0.3872, 0.0817, 0.1374], ["O", 0.1718, 0.1242, 0.1842], ["O", 0.4825, 0.2915, 0.1243], ["O", 0.6297, 0.8607, 0.4068], ["O", 0.9297, 0.1931, 0.2175], ["Zr", 0.5063, 0.3497, 0.3043], ["Al", 0.7774, 0.5189, 0.2064], ["Zr", 0.5409, 0.0448, 0.4794], ["O", 0.1946, 0.9914, 0.3715], ["Zr", 0.1599, 0.5292, 0.1112], ["O", 0.4972, 0.5376, 0.6784], ["Al", 0.7382, 0.7565, 0.4671], ["Al", 0.116, 0.0422, 0.0605], ["Zr", 0.5099, 0.8352, 0.2708], ["O", 0.0693, 0.525, 0.2846], ["O", 0.5705, 0.1731, 0.317], ["O", 0.4209, 0.972, 0.3637], ["O", 0.2348, 0.3689, 0.7575], ["Al", 0.9356, 0.659, 0.0132], ["O", 0.5984, 0.0961, 0.7286], ["O", 0.0371, 0.9491, 0.1755], ["O", 0.8573, 0.3994, 0.1529], ["Al", 0.2214, 0.7898, 0.1023], ["O", 0.1308, 0.3553, 0.169], ["O", 0.7247, 0.0619, 0.5333], ["O", 0.3642, 0.7067, 0.4994], ["Zr", 0.1651, 0.9819, 0.6876], ["O", 0.7162, 0.7645, 0.7593], ["Al", 0.6424, 0.8964, 0.0452], ["O", 0.8333, 0.8304, 0.5708], ["O", 0.9849, 0.3708, 0.7209], ["Al", 0.9752, 0.6099, 0.3828], ["O", 0.9371, 0.7977, 0.9226], ["O", 0.8493, 0.4946, 0.3512], ["O", 0.3907, 0.415, 0.4466], ["Zr", 0.7712, 0.4466, 0.5322], ["Zr", 0.3755, 0.0269, 0.951], ["Al", 0.8469, 0.258, 0.0936], ["Al", 0.2244, 0.2231, 0.8191], ["O", 0.8683, 0.1496, 0.7212], ["O", 0.513, 0.1471, 0.9629], ["O", 0.0129, 0.8958, 0.7237], ["Zr", 0.9808, 0.3591, 0.3026], ["O", 0.0742, 0.7448, 0.3583], ["Zr", 0.2827, 0.2787, 0.1172], ["Zr", 0.3663, 0.4794, 0.8203], ["O", 0.516, 0.5158, 0.9428], ["O", 0.978, 0.0488, 0.9636], ["O", 0.2934, 0.8944, 0.7893], ["O", 0.8957, 0.3122, 0.4784], ["O", 0.6922, 0.3096, 0.6213], ["O", 0.3409, 0.1246, 0.7834], ["O", 0.2125, 0.8566, 0.5772], ["O", 0.4932, 0.9107, 0.6168], ["Zr", 0.5778, 0.3198, 0.964], ["Al", 0.8531, 0.9749, 0.5012], ["O", 0.8117, 0.6086, 0.9094], ["O", 0.6655, 0.6248, 0.5181], ["O", 0.8014, 0.8876, 0.1048], ["O", 0.4445, 0.181, 0.5533], ["O", 0.2776, 0.4244, 0.9851], ["Zr", 0.4916, 0.5656, 0.4859], ["O", 0.6164, 0.4323, 0.4226], ["Al", 0.9536, 0.1674, 0.8516], ["O", 0.5909, 0.9778, 0.1637], ["Zr", 0.1062, 0.5039, 0.6593], ["O", 0.8452, 0.7141, 0.3666], ["O", 0.0765, 0.7146, 0.1085], ["Zr", 0.3559, 0.7693, 0.6779], ["O", 0.7142, 0.4033, 0.8786], ["O", 0.2184, 0.1705, 0.9716], ["O", 0.4963, 0.7316, 0.7947], ["O", 0.5716, 0.7575, 0.113], ["Zr", 0.0206, 0.2295, 0.5866], ["O", 0.3026, 0.66, 0.0671], ["O", 0.6947, 0.2133, 0.083], ["Al", 0.7272, 0.1628, 0.6545], ["O", 0.2617, 0.6058, 0.7241], ["Zr", 0.9187, 0.8158, 0.2284], ["O", 0.0894, 0.1526, 0.7715], ["O", 0.3354, 0.2229, 0.311], ["O", 0.786, 0.5342, 0.6963], ["O", 0.0086, 0.6057, 0.7687], ["O", 0.9879, 0.5663, 0.5339], ["Zr", 0.0303, 0.0706, 0.3193], ["Al", 0.5548, 0.135, 0.1518], ["Zr", 0.4767, 0.5903, 0.1249], ["Al", 0.3069, 0.0631, 0.2742], ["O", 0.6212, 0.4826, 0.1836], ["Al", 0.4738, 0.1943, 0.713], ["O", 0.096, 0.2322, 0.3897], ["O", 0.1999, 0.1434, 0.5858], ["O", 0.3673, 0.4573, 0.2044], ["O", 0.9154, 0.2779, 0.9485], ["O", 0.883, 0.9517, 0.3487], ["Zr", 0.8934, 0.455, 0.8545], ["Al", 0.8729, 0.9267, 0.9673], ["O", 0.4722, 0.3237, 0.8016], ["O", 0.9856, 0.0619, 0.5177], ["Zr", 0.2315, 0.8148, 0.4038], ["O", 0.7275, 0.9491, 0.9043], ["O", 0.0184, 0.524, 0.9928]]}, "run_times": ["r²SCAN and HSE06 on the channel's crystal in our DFT code (4 atoms): 11 s on 16 vCPUs (Intel Xeon).", "melt, quench and vibrations of the glass with PET-MAD, 6 runs (112 atoms): 2,454 to 3,212 s each on 4 vCPUs (AMD EPYC).", "r²SCAN relaxation of the glass in our DFT code, 6 runs (112 atoms): 98 to 473 s each on 16 vCPUs (AMD EPYC, Intel Xeon).", "levels of the glass in our DFT code, once with HSE06 and twice with dielectric-dependent PBE0, 6 runs (112 atoms): 279 to 484 s each on 16 vCPUs (AMD EPYC, Intel Xeon).", "melt and quench of the insulator on the channel with PET-MAD, 10 runs (289 atoms): 643 to 2,499 s each on 16 vCPUs (AMD EPYC, Intel Xeon).", "r²SCAN relaxation of the stack in our DFT code, 10 runs (379 atoms): 356 to 819 s each on 16 vCPUs (AMD EPYC, Intel Xeon)."]}